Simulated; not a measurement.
{"formula": "CrMnRu2", "space_group": "Amm2", "property": "magnetic ordering temperature, exchange couplings and magnons", "method": {"name": "r²SCAN linear response, with a classical Monte Carlo", "program": "The DFT code and UppASD 6.0.2"}, "notes": ["The spins are turned slightly, with all the electrons free to relax, and the energy is mapped on E = −Σ J e·e over pairs of unit vectors, so a positive J favours parallel spins.", "The model leaves out anisotropy, which can hold a collinear order against a small gain.", "The Curie–Weiss temperature is much rougher than an ordering temperature, and can have the wrong sign where couplings compete.", "A coupling's neighbours are the number of such pairs that an atom of its first site has, on average.", "An element's sites are numbered as they come in the structure.", "The remaining notes are on the crystal's structure and ground state.", "r²SCAN puts the magnetic metals Cr, Fe and Co too low in energy beside many of their compounds, so one that has been made can seem unstable, most of all where that element is among its competing phases.", "r²SCAN can give a metal moments that are too large, or that the real one lacks, and can choose the wrong order."], "caution": "Some of these results are doubtful; see the notes after them.", "values": {"neel_temperature_K": null, "mean_field_temperature_K": null, "curie_weiss_temperature_K": -1580, "model_keeps_the_order": false, "magnon_bandwidth_meV": null, "mean_spins_with_what_they_induce_μB": {"Cr": 2.09, "Mn": 2.4}, "chief_couplings": [{"pair": "Cr–Mn", "distance_Å": 2.41, "neighbours": 2, "spins": "opposed", "J_meV": -170.9}, {"pair": "Cr–Mn", "distance_Å": 3.59, "neighbours": 2, "spins": "parallel", "J_meV": 7.4}, {"pair": "Cr–Mn", "distance_Å": 3.59, "neighbours": 2, "spins": "parallel", "J_meV": 2.4}, {"pair": "Cr–Mn", "distance_Å": 4.37, "neighbours": 2, "spins": "opposed", "J_meV": -19.7}, {"pair": "Cr–Mn", "distance_Å": 4.37, "neighbours": 2, "spins": "parallel", "J_meV": -7.2}, {"pair": "Cr–Cr", "distance_Å": 2.66, "neighbours": 2, "spins": "opposed", "J_meV": -84.8}, {"pair": "Cr–Cr", "distance_Å": 4.06, "neighbours": 2, "spins": "parallel", "J_meV": -3.4}, {"pair": "Cr–Cr", "distance_Å": 5.1, "neighbours": 4, "spins": "half opposed", "J_meV": 14.8}, {"pair": "Mn–Mn", "distance_Å": 2.66, "neighbours": 2, "spins": "opposed", "J_meV": -34.3}, {"pair": "Mn–Mn", "distance_Å": 4.06, "neighbours": 2, "spins": "parallel", "J_meV": -8.7}, {"pair": "Mn–Mn", "distance_Å": 5.32, "neighbours": 2, "spins": "parallel", "J_meV": 10.8}]}, "structure": {"cell": {"a": 4.063, "b": 2.662, "c": 9.849}, "sites": [["Cr", "2a", 0, 0, 0], ["Mn", "2b", 0.5, 0, 0.131], ["Ru", "2a", 0, 0, 0.7468], ["Ru", "2b", 0.5, 0, 0.3832]], "relaxed_in": "r²SCAN", "starting_structure": "a calculated one from the Alexandria database"}, "ground_state": {"method": "r²SCAN", "program": "dft", "energy_above_hull_meV_per_atom": 141, "magnetic_order": "antiferromagnetic"}, "notes_on_the_results": {"notes": ["In this calculation it is a metal. The moments on Ru1 (0.17 μB) and Ru2 (0.24 μB) count as induced, and not as spins. Induced moments are by Hirshfeld's partitioning.", "All of one atom's couplings add up to: Cr +574, Mn +493 meV. In such a sum each counts as positive where it favours this order. The model fades them out between 12 and 24 Å, and each sum is of the faded ones, though the chief couplings are given whole. Pairs that the crystal's symmetry relates have different couplings in this order, which no Heisenberg model on a rigid lattice would give. One cause may be that the order strains the cell, so that the pairs' lengths differ from those listed by up to 0.09 Å. The couplings are therefore averaged for all but the magnons, and then add up to: Cr +559, Mn +462 meV. In the model, parallel spins lie 465 meV per spin above this order, with the structure held.", "Cooled in UppASD, the model ends in a spiral or canted state, 1.4 meV per spin below this order. That gain is 0.6% of the cooled state's energy. In that state the Cr–Mn pairs at 4.37 Å that are opposed in this order have a mean cosine of 0.00, and the Cr–Mn pairs at 4.37 Å that are parallel in this order have a mean cosine of 0.00.", "In a classical Monte Carlo (UppASD) the cooled state orders at 997 K, against 2000 K in mean field. Since that state isn't the collinear order that was calculated, neither of its temperatures is given as a value. Couplings from small turns may not hold so far from the calculated order, so they suggest only that turning some spins would lower it.", "The response is on a k-mesh of 896 points, with a smearing of 0.1 eV.", "A metal's distant couplings converge slowly. In our test on 142 metals of up to 16 atoms, by the force theorem, a k-mesh 1.5 times as fine, with the couplings faded out by 36 Å, changed the mean-field temperature by a median 1%. It changed those stiffnesses and magnon speeds that we would give as values by a median 3%, and one in ten by over 14%, and it reversed the order's stability against small turns in 9 of the metals.", "The remaining notes are on the crystal's structure and ground state.", "Another structure of this formula, one built by analogy with a form of VMnRu₂, in space group Fm-3m, lies 31 meV per atom below the crystal.", "In its magnetic order, a distortion strains the crystal by up to 0.3% and shifts atoms by up to 0.07 Å, which is averaged out in the structure that is given."]}, "run_times": {"this_property": ["r²SCAN single point (8 atoms, 150 k-points, spin-polarised, light settings): 9 s on 4 vCPUs (AMD EPYC).", "r²SCAN single point with exchange couplings (8 atoms, 896 k-points, spin-polarised): 12 min on 16 vCPUs (Intel Xeon).", "UppASD, classical Heisenberg Monte Carlo temperature scan with the model's ground state and spin waves (4 spins and 4,344 couplings per cell, supercells of some thousands of spins): 11 min on 4 vCPUs (AMD EPYC).", "Together these used 4.0 vCPU-hours."]}}